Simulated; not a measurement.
{"material": "amorphous BaSiO₃ on SiGe", "family": "amorphous insulators on silicon, germanium and other cubic channels", "design": {"channel": "SiGe", "host": "Ba", "guest": "Si", "share": 0.5, "nitrogen": 0}, "what": "one periodic stack of amorphous BaSiO₃ and SiGe(001), with two interfaces", "formula": "Ba24Ge44O88Si68", "method": "A stack is periodic, with two abrupt interfaces on SiGe(001), and has no native oxide, interlayer, hydrogen or fixed charge. The insulator has just enough extra anions to take the electrons of the faces' cut bonds. The channel is an unstrained, ordered cell of eight atoms, and not a random alloy. The insulator was melted and quenched between the faces by the learned potential PET-MAD, with every mass set to 25 u, under restraints that keep the channel whole, its back bonds free of anions, the anions apart and the film unpolarised. Then r²SCAN relaxed it for up to about eight steps at one k-point, with the channel's inner planes held, and lined up the two sides by the potentials at their atoms. The insulator's edges are medians over 6 cells of the glass alone, which PET-MAD quenched and r²SCAN relaxed. They are from PBE0 with 1/ε∞ of exact exchange, in one snapshot of PET-MAD's zero-point and 300 K vibrations. The channel's edges are HSE06's at r²SCAN's lattice, with the valence edge raised as spin–orbit coupling raises r²SCAN's. The code is our DFT code, but for the channel's lattice and spin–orbit shift and the glass's ε∞, which are VASP's.", "check_against_measurements": {"summary": "This method failed its check, against internal photoemission from one group on 12 channels and photoemission from seven groups on silicon. Between channels, a change in the insulator's conduction edge over the channel's valence edge was 0.68 eV off (root mean square), where 0.5 was allowed and predicting no change gives 0.70. A change of insulator was 0.69 eV off for electrons, against 0.64, and 0.87 for holes, against 0.92. Without silica, both were about twice as far off as predicting no change. Against internal photoemission, the conduction edges of insulators other than silica lay 0.5 eV too low on silicon, on average, and 0.5 eV too high on germanium. Barriers for holes were 0.7 eV too high on average, and Al₂O₃'s and HfO₂'s on silicon 0.9 to 2.3 eV too high. Nine of the alloy channels weren't compared, SiGe among them. The channel's gap, which the barrier for electrons subtracts, is unchecked, as are the density, the permittivity and the bonds.", "properties": {}}, "caveats": ["The potential feels no long-range field, and it sets where the ions near the interface end up, and so the interface's dipole. Melting eight pairs again in r²SCAN moved their mean barriers by up to 0.7 eV, and the standard errors leave that out.", "A stack has a gap if r²SCAN gives it over 0.3 eV at its one k-point. The others are averaged in, and the mean is unsound if they are the majority.", "By our own rule, a cell is partly crystallised if its cations' strongest Bragg peak is over half a perfect crystal's. Glassy ones have 0.15 to 0.4 of it, and some lie between.", "The hybrid's gaps of these glasses can miss those of real films by about 2 eV either way. Silica's is 9.9 eV against a measured 8.9 (Afanas'ev and Stesmans, 2000)."], "this_stack": {"electron_barrier_ev": 2.163, "hole_barrier_ev": 3.861, "r2scan_gap_at_one_k_point_ev": 0.195}, "mean_of_all_stacks": {"electron_barrier_ev": 2.45, "hole_barrier_ev": 3.574, "percent_with_a_gap": 60.0}, "partly_crystallised": false, "strongest_bragg_peak_of_the_cations": 0.163, "mean_atom_of_the_channel_faces": {"bonds_to_insulator_anions": 2.062, "bonds_to_insulator_cations": 0.0, "bonds_along_the_face": 0.0, "share_with_under_four_bonds": 0.062}, "largest_force_left_ev_angstrom": 0.281, "quench_ps": 14.1, "structure_from_learned_potential": {"lattice_angstrom": [[11.106, 0.0, 0.0], [0.0, 11.106, 0.0], [0.0, 0.0, 35.001]], "sites_fractional": [["Si", 0.0401, 0.0232, 0.4026], ["Ge", 0.2481, 0.2551, 0.3992], ["Si", 0.0329, 0.5202, 0.3996], ["Ge", 0.2394, 0.7347, 0.3909], ["Si", 0.5381, 0.0197, 0.3959], ["Ge", 0.7403, 0.2429, 0.392], ["Si", 0.5248, 0.5044, 0.412], ["Ge", 0.7274, 0.729, 0.3984], ["Si", 0.1246, 0.3769, 0.3567], ["Ge", 0.3836, 0.1283, 0.3587], ["Si", 0.1188, 0.8798, 0.3568], ["Ge", 0.3941, 0.6132, 0.358], ["Si", 0.612, 0.384, 0.3572], ["Ge", 0.8943, 0.1232, 0.3599], ["Si", 0.6229, 0.8705, 0.3557], ["Ge", 0.8814, 0.6203, 0.3603], ["Si", 0.0051, 0.2516, 0.3176], ["Ge", 0.2508, 0.0031, 0.3186], ["Si", 0.9986, 0.7496, 0.3185], ["Ge", 0.2512, 0.5025, 0.3178], ["Si", 0.5027, 0.251, 0.3174], ["Ge", 0.7538, 0.0008, 0.3191], ["Si", 0.5012, 0.749, 0.3168], ["Ge", 0.7483, 0.5021, 0.3188], ["Si", 0.1223, 0.125, 0.2776], ["Ge", 0.3778, 0.375, 0.2776], ["Si", 0.1223, 0.625, 0.2776], ["Ge", 0.3778, 0.875, 0.2776], ["Si", 0.6223, 0.125, 0.2776], ["Ge", 0.8778, 0.375, 0.2776], ["Si", 0.6223, 0.625, 0.2776], ["Ge", 0.8778, 0.875, 0.2776], ["Si", 0.0027, 0.0, 0.238], ["Ge", 0.2472, 0.25, 0.238], ["Si", 0.0027, 0.5, 0.238], ["Ge", 0.2472, 0.75, 0.238], ["Si", 0.5027, 0.0, 0.238], ["Ge", 0.7472, 0.25, 0.238], ["Si", 0.5027, 0.5, 0.238], ["Ge", 0.7472, 0.75, 0.238], ["Si", 0.1223, 0.375, 0.1983], ["Ge", 0.3778, 0.125, 0.1983], ["Si", 0.1223, 0.875, 0.1983], ["Ge", 0.3778, 0.625, 0.1983], ["Si", 0.6223, 0.375, 0.1983], ["Ge", 0.8778, 0.125, 0.1983], ["Si", 0.6223, 0.875, 0.1983], ["Ge", 0.8778, 0.625, 0.1983], ["Si", 0.0027, 0.25, 0.1587], ["Ge", 0.2472, 0.0, 0.1587], ["Si", 0.0027, 0.75, 0.1587], ["Ge", 0.2472, 0.5, 0.1587], ["Si", 0.5027, 0.25, 0.1587], ["Ge", 0.7472, 0.0, 0.1587], ["Si", 0.5027, 0.75, 0.1587], ["Ge", 0.7472, 0.5, 0.1587], ["Si", 0.1223, 0.125, 0.119], ["Ge", 0.3778, 0.375, 0.119], ["Si", 0.1223, 0.625, 0.119], ["Ge", 0.3778, 0.875, 0.119], ["Si", 0.6223, 0.125, 0.119], ["Ge", 0.8778, 0.375, 0.119], ["Si", 0.6223, 0.625, 0.119], ["Ge", 0.8778, 0.875, 0.119], ["Si", 0.0038, 0.0015, 0.0791], ["Ge", 0.2369, 0.2579, 0.0805], ["Si", 0.0025, 0.5045, 0.0749], ["Ge", 0.2432, 0.7523, 0.078], ["Si", 0.5069, 0.9978, 0.0789], ["Ge", 0.7476, 0.2513, 0.0785], ["Si", 0.4964, 0.5073, 0.08], ["Ge", 0.7515, 0.7476, 0.0783], ["Si", 0.1209, 0.3733, 0.0334], ["Ge", 0.3753, 0.1334, 0.0468], ["Si", 0.1017, 0.8614, 0.0394], ["Ge", 0.3745, 0.628, 0.0368], ["Si", 0.6183, 0.3828, 0.0432], ["Ge", 0.8885, 0.1371, 0.0379], ["Si", 0.6267, 0.8702, 0.0377], ["Ge", 0.888, 0.6439, 0.0338], ["Si", 0.0293, 0.2215, 0.9905], ["Ge", 0.2329, 0.0114, 0.013], ["Si", 0.9318, 0.7667, 0.9736], ["Ge", 0.2731, 0.4769, 0.9941], ["Si", 0.4775, 0.2722, 0.0081], ["Ge", 0.7774, 0.988, 0.0021], ["Si", 0.5223, 0.7285, 0.9979], ["Ge", 0.7322, 0.5179, 0.0026], ["Si", 0.3467, 0.5072, 0.6764], ["Si", 0.0128, 0.2181, 0.7127], ["Ba", 0.4508, 0.981, 0.8378], ["O", 0.8467, 0.049, 0.6335], ["Si", 0.5279, 0.2921, 0.6833], ["O", 0.6453, 0.1177, 0.4049], ["O", 0.6362, 0.2702, 0.5025], ["O", 0.1779, 0.8974, 0.7327], ["O", 0.2652, 0.3982, 0.577], ["O", 0.5124, 0.004, 0.9262], ["O", 0.6524, 0.1495, 0.8388], ["O", 0.0194, 0.2783, 0.531], ["O", 0.4606, 0.2857, 0.5521], ["Ba", 0.1048, 0.9649, 0.9253], ["Ba", 0.6104, 0.0286, 0.6147], ["Ba", 0.7435, 0.8653, 0.8978], ["Si", 0.9478, 0.3752, 0.7563], ["O", 0.3332, 0.8737, 0.5058], ["O", 0.9179, 0.9281, 0.5173], ["O", 0.5442, 0.18, 0.9788], ["Si", 0.4296, 0.5443, 0.8254], ["O", 0.3959, 0.3655, 0.9828], ["Si", 0.7846, 0.8564, 0.7982], ["O", 0.3957, 0.3664, 0.6728], ["Si", 0.4055, 0.909, 0.9394], ["O", 0.619, 0.2063, 0.9105], ["O", 0.1603, 0.6173, 0.573], ["O", 0.6224, 0.6116, 0.4143], ["Ba", 0.8399, 0.5112, 0.8323], ["O", 0.8567, 0.976, 0.7863], ["O", 0.4125, 0.4971, 0.8703], ["O", 0.2719, 0.5392, 0.6362], ["O", 0.0616, 0.4393, 0.6155], ["O", 0.7774, 0.2872, 0.4407], ["Ba", 0.9749, 0.8772, 0.5889], ["Si", 0.8224, 0.7801, 0.7168], ["Si", 0.9934, 0.7721, 0.8498], ["O", 0.11, 0.8192, 0.4891], ["O", 0.5659, 0.3923, 0.4414], ["O", 0.0222, 0.4861, 0.7715], ["O", 0.9004, 0.1259, 0.7042], ["O", 0.2766, 0.8115, 0.4348], ["Ba", 0.9813, 0.5179, 0.9356], ["O", 0.7949, 0.9109, 0.6946], ["O", 0.8435, 0.1782, 0.8865], ["O", 0.0632, 0.7479, 0.9563], ["O", 0.6057, 0.6163, 0.9835], ["O", 0.5548, 0.7036, 0.5876], ["Si", 0.0861, 0.8498, 0.7012], ["O", 0.3273, 0.4203, 0.5031], ["O", 0.9973, 0.3683, 0.8791], ["O", 0.1514, 0.7609, 0.6714], ["O", 0.7825, 0.6616, 0.6943], ["Ba", 0.3701, 0.8266, 0.6851], ["Si", 0.3812, 0.5438, 0.4835], ["O", 0.7719, 0.4427, 0.9612], ["O", 0.5029, 0.1622, 0.6641], ["O", 0.6668, 0.877, 0.8239], ["O", 0.3768, 0.9419, 0.6265], ["O", 0.9038, 0.9116, 0.98], ["O", 0.9551, 0.8822, 0.8776], ["O", 0.3146, 0.9659, 0.9702], ["O", 0.2767, 0.6447, 0.4912], ["O", 0.7705, 0.8022, 0.4386], ["Si", 0.3274, 0.3348, 0.5411], ["O", 0.4011, 0.5366, 0.4379], ["O", 0.5322, 0.2861, 0.7303], ["O", 0.4583, 0.6009, 0.6805], ["O", 0.2267, 0.5096, 0.9482], ["Si", 0.6715, 0.7663, 0.5677], ["Si", 0.6811, 0.3563, 0.4671], ["Si", 0.2531, 0.7883, 0.4799], ["Si", 0.8867, 0.0097, 0.6753], ["O", 0.99, 0.4649, 0.4387], ["O", 0.7294, 0.4802, 0.4881], ["Ba", 0.1963, 0.6502, 0.7763], ["O", 0.6354, 0.4484, 0.5545], ["Si", 0.1829, 0.5027, 0.5998], ["O", 0.0205, 0.9501, 0.6727], ["O", 0.3004, 0.1382, 0.8143], ["O", 0.0804, 0.1478, 0.8812], ["O", 0.6827, 0.2212, 0.5759], ["Ba", 0.2798, 0.1497, 0.6345], ["O", 0.5009, 0.9722, 0.437], ["O", 0.6379, 0.8966, 0.551], ["O", 0.009, 0.6413, 0.8696], ["O", 0.0904, 0.1073, 0.5789], ["O", 0.3328, 0.4569, 0.8012], ["O", 0.7109, 0.3711, 0.8691], ["O", 0.1371, 0.1962, 0.6929], ["Ba", 0.3075, 0.2886, 0.7519], ["O", 0.8742, 0.7563, 0.8204], ["O", 0.1162, 0.8072, 0.8277], ["Ba", 0.0845, 0.0275, 0.8051], ["Si", 0.9763, 0.2361, 0.8965], ["O", 0.9711, 0.7768, 0.7219], ["Ba", 0.2511, 0.6652, 0.8901], ["O", 0.8114, 0.3705, 0.7708], ["Ba", 0.349, 0.7798, 0.5742], ["O", 0.3349, 0.881, 0.9008], ["Ba", 0.91, 0.2582, 0.6003], ["O", 0.3697, 0.6801, 0.824], ["Ba", 0.7136, 0.1562, 0.7689], ["Ba", 0.0266, 0.5007, 0.5058], ["O", 0.131, 0.627, 0.408], ["Ba", 0.6262, 0.5163, 0.741], ["O", 0.2518, 0.2131, 0.5309], ["Ba", 0.57, 0.4521, 0.9219], ["O", 0.9537, 0.356, 0.7081], ["O", 0.7508, 0.782, 0.7575], ["O", 0.1494, 0.1162, 0.4115], ["O", 0.4743, 0.7905, 0.9573], ["O", 0.2524, 0.5144, 0.7113], ["Si", 0.6001, 0.1092, 0.9436], ["O", 0.135, 0.1187, 0.9866], ["O", 0.8274, 0.7125, 0.9471], ["Si", 0.1079, 0.1658, 0.5371], ["O", 0.0173, 0.2376, 0.7607], ["Si", 0.027, 0.943, 0.4888], ["Si", 0.6076, 0.3025, 0.5479], ["Si", 0.7095, 0.2282, 0.8724], ["Ba", 0.3322, 0.0775, 0.4694], ["Ba", 0.0389, 0.5599, 0.6802], ["O", 0.9913, 0.973, 0.4439], ["O", 0.565, 0.5371, 0.8087], ["O", 0.6389, 0.3718, 0.6684], ["Ba", 0.659, 0.5735, 0.6364], ["O", 0.1092, 0.0601, 0.503], ["O", 0.7214, 0.0391, 0.9556], ["O", 0.7116, 0.67, 0.5322], ["O", 0.783, 0.7662, 0.5975], ["Si", 0.644, 0.5493, 0.5198], ["Ba", 0.7049, 0.9574, 0.4828], ["O", 0.9878, 0.2471, 0.946], ["O", 0.5072, 0.5757, 0.505], ["Ba", 0.2479, 0.3135, 0.8577]]}, "structure_after_r2scan": {"lattice_angstrom": [[11.106, 0.0, 0.0], [0.0, 11.106, 0.0], [0.0, 0.0, 35.001]], "sites_fractional": [["Si", 0.0367, 0.0174, 0.4011], ["Ge", 0.2406, 0.2547, 0.4037], ["Si", 0.031, 0.5142, 0.3987], ["Ge", 0.2331, 0.7316, 0.3914], ["Si", 0.5353, 0.0154, 0.3957], ["Ge", 0.736, 0.2375, 0.3918], ["Si", 0.5198, 0.5006, 0.4108], ["Ge", 0.7236, 0.7252, 0.3997], ["Si", 0.1269, 0.3714, 0.3563], ["Ge", 0.378, 0.1299, 0.3597], ["Si", 0.1182, 0.8769, 0.356], ["Ge", 0.3895, 0.6137, 0.3588], ["Si", 0.6116, 0.3803, 0.357], ["Ge", 0.891, 0.1208, 0.3597], ["Si", 0.6232, 0.8681, 0.3554], ["Ge", 0.878, 0.6185, 0.36], ["Si", 0.0036, 0.2507, 0.3178], ["Ge", 0.251, 0.0024, 0.3188], ["Si", 0.9968, 0.7475, 0.3185], ["Ge", 0.2499, 0.5007, 0.3181], ["Si", 0.5001, 0.2485, 0.3179], ["Ge", 0.7522, 0.9989, 0.319], ["Si", 0.5, 0.7465, 0.3174], ["Ge", 0.7461, 0.4997, 0.3187], ["Si", 0.1223, 0.125, 0.2776], ["Ge", 0.3778, 0.375, 0.2776], ["Si", 0.1223, 0.625, 0.2776], ["Ge", 0.3778, 0.875, 0.2776], ["Si", 0.6223, 0.125, 0.2776], ["Ge", 0.8778, 0.375, 0.2776], ["Si", 0.6223, 0.625, 0.2776], ["Ge", 0.8778, 0.875, 0.2776], ["Si", 0.0027, 0.0, 0.238], ["Ge", 0.2472, 0.25, 0.238], ["Si", 0.0027, 0.5, 0.238], ["Ge", 0.2472, 0.75, 0.238], ["Si", 0.5027, 0.0, 0.238], ["Ge", 0.7472, 0.25, 0.238], ["Si", 0.5027, 0.5, 0.238], ["Ge", 0.7472, 0.75, 0.238], ["Si", 0.1223, 0.375, 0.1983], ["Ge", 0.3778, 0.125, 0.1983], ["Si", 0.1223, 0.875, 0.1983], ["Ge", 0.3778, 0.625, 0.1983], ["Si", 0.6223, 0.375, 0.1983], ["Ge", 0.8778, 0.125, 0.1983], ["Si", 0.6223, 0.875, 0.1983], ["Ge", 0.8778, 0.625, 0.1983], ["Si", 0.0027, 0.25, 0.1587], ["Ge", 0.2472, 0.0, 0.1587], ["Si", 0.0027, 0.75, 0.1587], ["Ge", 0.2472, 0.5, 0.1587], ["Si", 0.5027, 0.25, 0.1587], ["Ge", 0.7472, 0.0, 0.1587], ["Si", 0.5027, 0.75, 0.1587], ["Ge", 0.7472, 0.5, 0.1587], ["Si", 0.1223, 0.125, 0.119], ["Ge", 0.3778, 0.375, 0.119], ["Si", 0.1223, 0.625, 0.119], ["Ge", 0.3778, 0.875, 0.119], ["Si", 0.6223, 0.125, 0.119], ["Ge", 0.8778, 0.375, 0.119], ["Si", 0.6223, 0.625, 0.119], ["Ge", 0.8778, 0.875, 0.119], ["Si", 0.0048, 0.9995, 0.0792], ["Ge", 0.2383, 0.2565, 0.0814], ["Si", 0.0003, 0.5062, 0.0749], ["Ge", 0.2422, 0.7538, 0.0789], ["Si", 0.5053, 0.9984, 0.0797], ["Ge", 0.7481, 0.2496, 0.0792], ["Si", 0.4959, 0.5062, 0.0804], ["Ge", 0.7501, 0.7478, 0.0786], ["Si", 0.1202, 0.3714, 0.0354], ["Ge", 0.3733, 0.1298, 0.0467], ["Si", 0.0981, 0.8547, 0.0391], ["Ge", 0.3712, 0.6273, 0.038], ["Si", 0.615, 0.3766, 0.0441], ["Ge", 0.8849, 0.1327, 0.038], ["Si", 0.6223, 0.869, 0.0383], ["Ge", 0.8829, 0.6441, 0.0328], ["Si", 0.0324, 0.2184, 0.9943], ["Ge", 0.2306, 0.0048, 0.0148], ["Si", 0.9067, 0.7591, 0.9703], ["Ge", 0.2699, 0.4747, 0.9964], ["Si", 0.4734, 0.2699, 0.009], ["Ge", 0.7716, 0.9836, 0.0029], ["Si", 0.5204, 0.7241, 0.9995], ["Ge", 0.7271, 0.5116, 0.0049], ["Si", 0.3459, 0.479, 0.6764], ["Si", 0.0118, 0.1909, 0.7097], ["Ba", 0.4215, 0.9184, 0.8332], ["O", 0.8523, 0.0231, 0.6323], ["Si", 0.527, 0.2648, 0.6839], ["O", 0.639, 0.1155, 0.4056], ["O", 0.6319, 0.2618, 0.5009], ["O", 0.1558, 0.9158, 0.7368], ["O", 0.2599, 0.3718, 0.5778], ["O", 0.501, 0.9998, 0.9269], ["O", 0.6878, 0.1259, 0.8435], ["O", 0.0197, 0.2634, 0.531], ["O", 0.4581, 0.2722, 0.5511], ["Ba", 0.1002, 0.9456, 0.9299], ["Ba", 0.6138, 0.0115, 0.6139], ["Ba", 0.7559, 0.8962, 0.889], ["Si", 0.9412, 0.347, 0.7527], ["O", 0.3207, 0.8619, 0.5069], ["O", 0.9059, 0.921, 0.5147], ["O", 0.5379, 0.1805, 0.9781], ["Si", 0.4213, 0.5219, 0.8255], ["O", 0.3916, 0.3645, 0.9842], ["Si", 0.7717, 0.8328, 0.7953], ["O", 0.3983, 0.3399, 0.6709], ["Si", 0.4003, 0.8987, 0.9404], ["O", 0.6182, 0.1975, 0.9107], ["O", 0.161, 0.5939, 0.5731], ["O", 0.616, 0.6098, 0.4144], ["Ba", 0.8508, 0.4882, 0.8312], ["O", 0.85, 0.949, 0.7842], ["O", 0.4086, 0.4785, 0.8708], ["O", 0.2692, 0.5143, 0.6369], ["O", 0.0577, 0.42, 0.6163], ["O", 0.7747, 0.2837, 0.44], ["Ba", 0.9692, 0.8633, 0.5839], ["Si", 0.8254, 0.7521, 0.7158], ["Si", 0.9877, 0.7553, 0.8459], ["O", 0.0978, 0.8048, 0.4895], ["O", 0.5611, 0.3869, 0.4403], ["O", 0.0108, 0.4655, 0.7647], ["O", 0.9083, 0.088, 0.7036], ["O", 0.267, 0.8065, 0.4359], ["Ba", 0.9723, 0.5098, 0.9362], ["O", 0.795, 0.8804, 0.6929], ["O", 0.8538, 0.1685, 0.8947], ["O", 0.0388, 0.7325, 0.9542], ["O", 0.6021, 0.6104, 0.9861], ["O", 0.5501, 0.6825, 0.5907], ["Si", 0.0875, 0.8338, 0.7065], ["O", 0.3201, 0.4113, 0.5042], ["O", 0.005, 0.3558, 0.8805], ["O", 0.1742, 0.7319, 0.6887], ["O", 0.7933, 0.6325, 0.6927], ["Ba", 0.3872, 0.8088, 0.6826], ["Si", 0.3753, 0.5334, 0.4837], ["O", 0.7683, 0.4409, 0.9625], ["O", 0.5034, 0.1337, 0.6654], ["O", 0.6458, 0.8672, 0.8153], ["O", 0.3746, 0.9214, 0.6252], ["O", 0.8948, 0.9043, 0.9805], ["O", 0.9753, 0.8754, 0.8718], ["O", 0.3097, 0.9565, 0.9711], ["O", 0.2683, 0.6329, 0.491], ["O", 0.7692, 0.7918, 0.4408], ["Si", 0.3236, 0.3178, 0.5403], ["O", 0.3964, 0.5286, 0.4383], ["O", 0.5263, 0.2604, 0.731], ["O", 0.4562, 0.574, 0.6818], ["O", 0.2209, 0.5093, 0.9508], ["Si", 0.66, 0.7516, 0.5691], ["Si", 0.6759, 0.3504, 0.4658], ["Si", 0.2417, 0.7767, 0.4806], ["Si", 0.8911, 0.9759, 0.6735], ["O", 0.9878, 0.4559, 0.4374], ["O", 0.7222, 0.4737, 0.4874], ["Ba", 0.1955, 0.6182, 0.7722], ["O", 0.6321, 0.4346, 0.5541], ["Si", 0.1805, 0.4796, 0.6002], ["O", 0.0213, 0.9064, 0.67], ["O", 0.2995, 0.1044, 0.8136], ["O", 0.0921, 0.1377, 0.8901], ["O", 0.6804, 0.2063, 0.5742], ["Ba", 0.2817, 0.1333, 0.6317], ["O", 0.4987, 0.9614, 0.4362], ["O", 0.6155, 0.8776, 0.5513], ["O", 0.0071, 0.6286, 0.8678], ["O", 0.0905, 0.0876, 0.577], ["O", 0.3229, 0.4324, 0.8027], ["O", 0.7225, 0.3593, 0.8717], ["O", 0.1352, 0.1763, 0.6886], ["Ba", 0.3003, 0.2616, 0.7514], ["O", 0.8489, 0.7422, 0.8251], ["O", 0.095, 0.7766, 0.8157], ["Ba", 0.0746, 0.0046, 0.8031], ["Si", 0.9877, 0.2295, 0.9021], ["O", 0.9712, 0.7569, 0.7249], ["Ba", 0.2424, 0.6424, 0.891], ["O", 0.8094, 0.3369, 0.7706], ["Ba", 0.3487, 0.7616, 0.5725], ["O", 0.3286, 0.861, 0.9025], ["Ba", 0.9116, 0.2386, 0.5992], ["O", 0.363, 0.6598, 0.8236], ["Ba", 0.7016, 0.1257, 0.7722], ["Ba", 0.0379, 0.4848, 0.5039], ["O", 0.1277, 0.6216, 0.408], ["Ba", 0.6269, 0.4846, 0.7413], ["O", 0.2507, 0.1955, 0.5287], ["Ba", 0.5715, 0.4449, 0.9232], ["O", 0.942, 0.3241, 0.7047], ["O", 0.7502, 0.7489, 0.7561], ["O", 0.1436, 0.1109, 0.4115], ["O", 0.4708, 0.7832, 0.9589], ["O", 0.2523, 0.474, 0.7116], ["Si", 0.5919, 0.1023, 0.9442], ["O", 0.1337, 0.113, 0.9884], ["O", 0.8025, 0.7229, 0.941], ["Si", 0.1066, 0.1491, 0.5355], ["O", 0.0213, 0.2158, 0.7574], ["Si", 0.0173, 0.9309, 0.4867], ["Si", 0.605, 0.2892, 0.5465], ["Si", 0.7235, 0.217, 0.8768], ["Ba", 0.3216, 0.0573, 0.4662], ["Ba", 0.0403, 0.5358, 0.6821], ["O", 0.9888, 0.96, 0.4415], ["O", 0.5546, 0.5128, 0.8075], ["O", 0.6398, 0.3445, 0.6701], ["Ba", 0.658, 0.5442, 0.636], ["O", 0.1024, 0.0454, 0.5013], ["O", 0.7121, 0.0319, 0.9566], ["O", 0.7042, 0.6576, 0.5338], ["O", 0.7729, 0.7637, 0.598], ["Si", 0.638, 0.5379, 0.52], ["Ba", 0.6906, 0.943, 0.4837], ["O", 0.9923, 0.255, 0.9505], ["O", 0.4996, 0.5653, 0.5062], ["Ba", 0.2631, 0.2779, 0.8602]]}, "definitions": "The barrier for holes is the channel's valence edge less the insulator's, and that for electrons is the insulator's conduction edge less the channel's. By our own rule, the glass's valence edge passes over one filled level for every 20 anions, which in oxides usually puts it 0.2 to 0.7 eV under the highest, and with nitrogen can put it further. Its conduction edge passes over up to as many empty levels that are spread over fewer than ten atoms.", "run_times": ["r²SCAN and HSE06 on the channel's crystal in our DFT code (8 atoms): 40 s on 16 vCPUs (AMD EPYC).", "melt, quench and vibrations of the glass with PET-MAD, 6 runs (105 atoms): 1,019 to 1,570 s each on 4 vCPUs (AMD EPYC, Intel Xeon).", "r²SCAN relaxation of the glass in our DFT code, 6 runs (105 atoms): 133 to 418 s each on 16 vCPUs (AMD EPYC).", "levels of the glass in our DFT code, once with HSE06 and twice with dielectric-dependent PBE0, 6 runs (105 atoms): 228 to 705 s each on 16 vCPUs (AMD EPYC, Intel Xeon).", "melt and quench of the insulator on the channel with PET-MAD, 10 runs (224 atoms): 584 to 1,225 s each on 16 vCPUs (AMD EPYC, Intel Xeon).", "r²SCAN relaxation of the stack in our DFT code, 10 runs (224 atoms): 192 to 566 s each on 16 vCPUs (Intel Xeon)."]}